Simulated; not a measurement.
{"formula": "TmFeO3", "space_group": "P6_3cm", "property": "spontaneous polarisation and its reversal", "method": {"name": "r²SCAN+U (U = 2.5 eV on Fe), by the Berry phase along a path from a relaxed non-polar structure, at 0 K", "program": "Our DFT code, with our own scripts for that structure, the path, the branch and the barrier", "known_error": "In our tests on 22 ferroelectric phases, the polarisation at 0 K was typically 28% from the one measured at finite temperature and usually too high, by half or more in all five with barriers under 5 meV per atom. At worst it was 6.6 times the measured one in SrBi₂Ta₂O₉ and 3.5 times in Sn₂P₂S₆, or 1.9 and 2.3 times other published values, which we took up only after seeing those misses. No measurement tests the barrier or the field."}, "notes": ["The polarisation is the change from the reference, a non-polar structure halfway to the reversed crystal, on the one branch that the Berry phase follows over 6 points of a path from there to the crystal, which are interpolated and not relaxed. It is the charge that this route carries, and one that moves other atoms, or turns whole molecules, can give another size or the opposite sign.", "The reference was relaxed with its symmetry held, and is given with its own axes, origin and order of sites.", "The shifts of the crystal's sites run from the reference to the crystal, and are measured from the mean of the O atoms.", "The reference is the top of the path. Another route could be easier.", "The ideal field comes from the path's steepest slope of the energy against the polarisation, with the whole crystal turning over at once. Real crystals switch at far lower fields, by moving the walls between domains, if they don't break down first.", "Of six far references that were found, DFT was given only the two that a learned potential, PET-OMat, chose after relaxing each itself. No value here is the potential's.", "References were sought only in the cell of the crystal's magnetic order. An antipolar order that needs a larger cell wasn't tried, and could lie far lower, even below the crystal.", "The tests that give the known error had no compound of Tm.", "The remaining notes are on the crystal's structure and ground state.", "Tm is calculated as trivalent, with its 4f electrons held in the core, so their moment and levels are left out. Its PAW file is pslibrary's, regenerated with an added f projector that was set by agreement with VASP.", "Tm's empty 4f level may really lie below the conduction band, and narrow the gap.", "In our tests on oxides, the gap in r²SCAN with a U missed measured ones by 0.5 eV on average, and was about as often too wide as too narrow.", "r²SCAN+U can choose the wrong magnetic order, or give one to a crystal that really has none."], "caution": "Some of these results are doubtful; see the notes after them.", "structure": {"cell": {"a": 5.985, "c": 11.676}, "sites": [["Tm", "2a", 0, 0, 0], ["Tm", "4b", "1/3", "2/3", 0.0437], ["Fe", "6c", 0.3339, 0, 0.2756], ["O", "2a", 0, 0, 0.2999], ["O", "4b", "1/3", "2/3", 0.2552], ["O", "6c", 0.3049, 0, 0.1101], ["O", "6c", 0.3615, 0, 0.4398]], "relaxed_in": "r²SCAN+U (U = 2.5 eV on Fe)", "starting_structure": "a calculated one from the Materials Project"}, "values": {"spontaneous_polarisation_μC_per_cm2": 8.1, "switching_barrier_upper_bound_meV_per_atom": 3.6, "polar_well_depth_upper_bound_meV_per_atom": 3.6, "ideal_switching_field_upper_bound_MV_per_cm": 9.2, "its_components_along_the_axes_μC_per_cm2": {"c": 8.1}, "quanta_between_branches_μC_per_cm2": {"c": 51.6}, "shifts_along_the_polarisation_Å": {"Tm1": 0.0, "Tm2": 0.1, "Fe": 0.03, "O1": 0.04, "O2": -0.08, "O3": 0.02, "O4": 0.02}, "reference_band_gap_eV": 2.0, "reference_energy_above_the_crystal_meV_per_atom": 3.6, "reference_structure": {"space_group": "C2/c", "cell": {"a": 10.363, "b": 5.985, "c": 11.699, "beta": 90}, "sites": [["Tm", "4a", 0, 0, 0], ["Tm", "8f", 0.1667, 0.5, 0.023], ["Fe", "4e", 0, 0.3283, 0.25], ["Fe", "8f", 0.1662, 0.1703, 0.7498], ["O", "4e", 0, 0.0017, 0.25], ["O", "8f", 0.0147, 0.3336, 0.4149], ["O", "8f", 0.1594, 0.1888, 0.9149], ["O", "8f", 0.1667, 0.4983, 0.7268], ["O", "8f", 0.1741, 0.1445, 0.5851]]}}, "ground_state": {"method": "r²SCAN+U", "program": "our DFT code", "energy_above_hull_meV_per_atom": 5, "magnetic_order_without_4f_moments": "antiferromagnetic", "kind_of_order_is_decided_in_this_method": false}, "notes_on_the_results": {"notes": ["The path has a gap at every point that was calculated.", "Another reference, in space group Cmcm, lies 22.2 meV per atom above the crystal. Its unrelaxed path's barrier is 22.2 meV per atom. It gives the same polarisation.", "The search went on to far references, which take a large shear, or a shift of over 1.2 Å for some atom or 0.56 Å as a root mean square. Their paths' values are printed only for comparison, since a real crystal may well not switch by so long a route.", "A far one, in space group C2/c, lies 235 meV per atom above the crystal. Its unrelaxed path's barrier is 363 meV per atom, and it carries 8.1 μC/cm².", "A far one, in space group P-1, lies 143 meV per atom above the crystal. Its unrelaxed path's barrier is 492 meV per atom, and it carries 8.1 μC/cm².", "The remaining notes are on the crystal's structure and ground state.", "The crystal lies 5 meV per atom above another structure of this formula, a measured one (COD 2107088) in space group Pnma.", "The magnetic order is undecided, since the lowest states are too close to rank with confidence.", "In rougher runs, whose k-points may differ, another magnetic order lies only 0.1 meV per Fe above the one that is given, and has a gap in r²SCAN+U that is about 0.4 eV narrower.", "A non-collinear magnetic order, of which none was calculated, is likely to be lower.", "In its magnetic order, a distortion shifts atoms by up to 0.02 Å, which is averaged out in the structure that is given."]}, "run_times": {"this_property": ["Our DFT code, r²SCAN+U relaxation, 6 runs (60 atoms, spin-polarised): from 15 s (12 k-points, 2 steps) to 5.8 min (16 k-points, 18 steps) on 16 vCPUs, summing to 11 min.", "Our DFT code, r²SCAN+U single point, 5 runs (spin-polarised): from 21 s (20 atoms, 160 k-points) to 73 s (60 atoms, 60 k-points) on 16 vCPUs (AMD EPYC), summing to 4.2 min.", "Our DFT code, r²SCAN+U single point with band energies, 11 runs (spin-polarised): from 25 s (20 atoms, 160 k-points, bands at 51 k-points) to 6.8 min (60 atoms, 54 k-points, bands at 131 k-points) on 16 vCPUs, summing to 22 min.", "Our DFT code, r²SCAN+U single point with Berry-phase polarisation, 54 runs (60 atoms, 45 k-points, spin-polarised): 42 s to 2.2 min each on 16 vCPUs, summing to 66 min.", "The learned potential PET-OMat, screening of polarisation-switching paths (60 atoms, 6 paths): 1.7 min on 4 vCPUs (AMD EPYC).", "Together these used 28 vCPU-hours."]}}